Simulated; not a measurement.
{"film": "amorphous In–Zn oxide (In:Zn = 1:5)", "defect": "an oxygen vacancy", "method": "Plane-wave PAW DFT in VASP 6.6.1, with the potentials In_d, Ga_d_GW, Zn, O and H, at 450 eV, in a periodic amorphous cell of about 72 metal atoms, made self-consistent at the one k-point (¼, ¼, ¼). Each run begins with a rough one in PBEsol, which in a charged cell gives a BRMIX warning, as it starts from neutral atoms. Every run is a single point at a structure that r²SCAN relaxed in our DFT code, in a cell that a learned potential had quenched. A defect's structure is a minimum from a search about one site. It needn't be the lowest there, nor its charge the stable one. The cell has one defect for about 100 O, and a uniform background cancels any charge. Its O are matched to the perfect film's by the least movement, which also names any vacant site, and a distance from the defect is from the nearest of that site and its H. r²SCAN and LAK are meta-GGAs, and HSE06 is a screened hybrid. A quadrupole coupling, as NMR sees it, is C_Q = eQV_zz/h, where V_zz is the largest principal value in size of the electric field gradient at the nucleus, with the atoms at rest and no spin. η is that tensor's asymmetry, from 0 to 1, and near 1 the sign of C_Q means little. Q is 2.85783 for ²H, −25.58 for ¹⁷O, 772 for ¹¹⁵In, 107 for ⁷¹Ga and 122 for ⁶⁷Zn, in mb (Pyykkö, Mol. Phys. 116, 1328, 2018), the last good to 8%. The cores are frozen, so their polarisation is left out. The atoms described are any H, any hydroxyl's O, the nearest metal to any H on metal and, where electrons are trapped, the nearby metal or pair of metals whose spheres gain most s electrons in r²SCAN. Beside an H, those must also match the metals that hold the electrons in our DFT code. If that leaves no O or no metal, the most changed one is added, which is that within 4 Å whose 1s level the defect moves most, up or down. In, Ga and Zn count as bonded to O within 2.65, 2.35 and 2.5 Å, and to H within 2.45, 2.2 and 2.25, and H to O within 1.3.", "film's_making": "The film is modelled by 6 cubic, periodic and stoichiometric cells of 150 atoms, with no surface and no hydrogen of their own. A learned potential cooled each from a melt, at 30 K/ps from 1,900 to 700 K, at no pressure. Most compositions were cooled more slowly, but those like this one then tend to crystallise. 2 more of this film's cells were dropped for beginning to crystallise. r²SCAN relaxed the cells to zero pressure, though a cube keeps a shear stress of about 1 GPa, and aged them: it put a vacancy (neutral, and +2) or a proton at each O, or a hydride beside each metal atom, relaxed, undid that and relaxed again, and kept any form that was over 0.04 eV lower with no O–O or metal–metal bond. A wider search can still find lower ones. A sputtered or ALD film isn't made so, and its structure may differ.", "known_errors": "Against PySCF's r²SCAN with all electrons in 11 small molecules, the gradients at In, Ga and Zn were on average 10 to 12% too small with the usual potentials, and 2 to 4% with semicore ones, which free the next s and p shells. With either they were about 4% too small at O, and 3% too large at H. In four cells of amorphous InGaZnO₄, semicore potentials raised In's by 10%, Ga's by 9% and Zn's by 4%. No value here is corrected for that. In five defects' cells with the usual potentials, a cutoff of 600 eV or four k-points moved an element's in r²SCAN by under 1% on average. No larger cell was tried, and no second code has repeated a film.", "lab_check": "Against seven measured couplings of Zn, Ga and O in crystalline oxides and hydroxides, r²SCAN's median miss was 20%, which misses our bar of 15%, LAK's 20% and HSE06's 18%. r²SCAN's were 20 to 26% too small at three Ga, 43% at the one Zn, and up to 17% too large at three O. With semicore potentials, which we tried afterwards, its median miss was 18%. We found none at In or H, or in a film.", "series": "Quadrupole couplings: oxygen vacancies in amorphous In–Zn oxide (In:Zn = 1:5)", "cell": {"name": "cell 2, site 79", "atoms_with_no_defect": "In12 Zn60 O78", "side_Å": 12.24, "film's_density_g/cm³": 5.92}, "charge": "+2", "metals_about_the_vacant_site_in_the_perfect_film": "Zn4", "atoms_within_4_Å_of_the_defect_or_described_below,_by_their_numbers_in_this_cell,_xyz_in_Å": "the vacant site: 0.00 0.00 0.00; Zn 63: 1.57 -0.97 -0.49; O 73: 0.23 -1.69 0.88; O 116: 1.30 0.86 -1.12; Zn 67: -1.57 -1.27 0.26; Zn 42: -0.15 2.01 -0.49; Zn 24: 1.33 -0.40 2.13; O 112: -1.69 1.86 0.71; Zn 19: -1.39 0.95 2.42; O 109: 2.82 -0.29 0.90; O 145: 0.47 1.18 2.86; O 81: -1.82 -2.13 -1.52; Zn 27: -0.19 -1.99 -2.52; O 135: 1.35 2.86 0.65; O 84: -0.34 -0.07 -3.35; O 76: -1.98 -0.98 2.56; O 141: 1.79 -2.18 -1.95; In 2: 3.00 1.67 0.03; O 96: -3.36 -0.67 0.13; Zn 38: 1.14 1.21 -3.06; O 108: -1.25 2.55 -2.14; Zn 28: 0.44 -3.69 0.53; Zn 31: -3.61 1.26 0.24; Zn 56: -1.93 1.01 -3.23; Zn 69: -1.34 -2.77 2.54", "nuclei": [{"nucleus": "¹⁷O of atom 73", "is": "the most changed O within 4 Å", "neighbours_(and_how_many_O_each_metal_has)": "Zn at 1.95 Å (4 O), Zn at 2.04 Å (5 O), Zn at 2.05 Å (4 O), Zn at 2.11 Å (4 O)", "from_the_defect_Å": 1.92, "in_the_perfect_film": "Zn at 1.94 Å (5 O), Zn at 1.98 Å (5 O), Zn at 2.01 Å (4 O), In at 2.26 Å (6 O)", "moved_from_there_Å": 1.04, "in_the_perfect_film_in_r²SCAN": {"C_Q_MHz": -2.59, "η": 0.98}, "C_Q_MHz": {"r²SCAN": 1.56, "LAK": 1.56, "HSE06": 1.57}, "η": {"r²SCAN": 0.48, "LAK": 0.41, "HSE06": 0.53}}, {"nucleus": "⁶⁷Zn of atom 38", "is": "the most changed metal within 4 Å", "neighbours": "O at 1.97, 1.97, 1.99 and 2.02 Å; nearest metal Zn at 2.89 Å", "from_the_defect_Å": 3.48, "in_the_perfect_film": "O at 1.91, 1.95 and 1.97 Å; nearest metal Zn at 2.94 Å", "moved_from_there_Å": 0.2, "in_the_perfect_film_in_r²SCAN": {"C_Q_MHz": 44.6, "η": 0.38}, "C_Q_MHz": {"r²SCAN": -13.2, "LAK": -13.5, "HSE06": -13.9}, "η": {"r²SCAN": 0.8, "LAK": 0.79, "HSE06": 0.76}}], "other_atoms_within_4_Å": {"columns": "the atom (and its neighbours), its distance from the defect in Å, C_Q in MHz in the perfect film in r²SCAN, the same here in r²SCAN, LAK and HSE06, and η here in r²SCAN", "rows": ["Zn 63 (4 O) 1.91 26.1 20.8 21.2 21.3 0.88", "O 116 (InZn3, was InZn4) 1.92 -1.68 -1.66 1.65 -1.71 0.93", "Zn 67 (4 O) 2.04 35.6 49.4 50.4 50.2 0.50", "Zn 42 (4 O) 2.07 9.0 26.5 27.1 26.9 0.71", "Zn 24 (4 O, was 5 O) 2.54 -14.5 -18.6 -18.8 -19.4 0.55", "O 112 (Zn4) 2.62 2.08 -1.88 -1.74 -1.97 0.85", "Zn 19 (4 O) 2.94 15.0 17.3 17.7 17.7 0.38", "O 109 (InZn3) 2.98 -2.51 -1.92 -1.80 -2.07 0.41", "O 145 (Zn4) 3.13 -1.80 -2.04 -2.01 -2.06 0.61", "O 81 (Zn4) 3.19 -2.60 -3.15 -3.02 -3.24 0.62", "Zn 27 (4 O) 3.22 -18.8 -16.4 -16.7 -17.0 0.55", "O 135 (InZn3) 3.23 2.01 1.00 0.97 1.07 0.83", "O 84 (Zn4) 3.37 2.86 2.78 2.64 2.87 0.61", "O 76 (InZn4) 3.38 2.52 2.41 -2.31 2.54 0.96", "O 141 (Zn4) 3.43 2.41 -1.86 -1.80 -1.89 0.81", "In 2 (5 O) 3.43 161 192 190 204 0.53", "O 96 (Zn4) 3.43 0.84 -1.33 -1.36 -1.34 0.56", "O 108 (InZn3) 3.55 -2.09 1.70 1.70 1.76 0.97", "Zn 28 (5 O) 3.76 22.2 13.2 13.5 13.4 0.59", "Zn 31 (4 O) 3.83 -17.2 -17.4 -17.7 -18.3 0.51", "Zn 56 (4 O) 3.89 -17.2 22.4 22.9 22.8 0.59", "Zn 69 (3 O, was 4 O) 3.99 -22.1 49.0 49.8 49.9 0.47"]}, "run_times": ["r²SCAN ground state, with core levels and field gradients, in VASP, 2 runs (149 to 150 atoms): 314 to 463 s each on 16 vCPUs (AMD EPYC, Intel Xeon).", "LAK ground state, with core levels and field gradients, in VASP (149 atoms): 550 s on 16 vCPUs (AMD EPYC).", "HSE06 ground state, with core levels and field gradients, in VASP (149 atoms): 2,833 s on 16 vCPUs (AMD EPYC)."]}